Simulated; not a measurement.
{"formula": "NiAsS", "space_group": "P2_13", "property": "orbital make-up of the electronic states", "method": {"name": "r²SCAN, with Löwdin's projections of the states", "program": "our DFT code", "known_error": "In our tests on 61 crystals, our DFT code and VASP agreed within 0.05 eV on a centre and 1 point on a share nine times in ten, but another choice of orbitals often changes a share by 10 to 60% of itself, and typically moves a centre by 0.1 eV, or by 0.3 for an early metal's d and 0.7 for a metal's p."}, "notes": ["Our DFT code projects the states on free atoms' orbitals, made orthogonal by Löwdin's method, and our own script averages over energy, so counts and shares are approximate.", "A shell's centre is the mean energy of the middle 80% of its filled states, over all its element's atoms, and its marks are the means around their 10% and 90% points. Its count includes its share of the bonds, so a formally empty shell has one too.", "Energies are from the Fermi level, and states are counted down to −12 eV, or −17 for As 4s, As 4p and S 3p. A shell may have gaps between its marks, so its centre is a mean and needn't be a level. Weight in a distant band can pull a mark far out, and the centre too.", "Densities of states are of both spins, and are converged to about 5%, except beside narrow peaks and in dips. Those at the Fermi level are averaged over about 0.1 eV, so beside a steep edge they take in its tail.", "The rest of the states lies in shells that aren't named, such as most elements' outer s, or in no orbital, as between the atoms. Most metals' empty p shells aren't projected on, so their neighbours' counts and shares take in part of that weight."], "caution": "The crystal's structure or ground state is in some doubt; see the notes after the results.", "values": {"filled_shells": {"Ni 3d": {"electrons_per_atom": 8.7, "centre_eV": -2.7, "lower_mark_eV": -4.6, "upper_mark_eV": -1.5}, "As 4s": {"electrons_per_atom": 1.8, "centre_eV": -11.28, "lower_mark_eV": -15.0, "upper_mark_eV": -5.1}, "As 4p": {"electrons_per_atom": 3.2, "centre_eV": -4.33, "lower_mark_eV": -9.0, "upper_mark_eV": -1.7}, "S 3p": {"electrons_per_atom": 4.5, "centre_eV": -4.79, "lower_mark_eV": -7.9, "upper_mark_eV": -1.8}}, "states_at_the_fermi_level_per_eV_per_atom": 0.5, "mean_states_per_eV_per_atom_in_ranges_from_the_fermi_level": {"−1.5 to 0 eV": 0.25, "−0.3 to 0 eV": 0.5, "0 to 0.3 eV": 0.45, "0 to 1.5 eV": 0.49}, "shares_at_the_fermi_level_percent": {"Ni 3d": 53, "S 3p": 20, "As 4p": 16, "As 4s": 6, "the rest": 5}, "states_at_the_fermi_level_per_eV_per_atom_of_its_element": {"Ni 3d": 0.8, "As 4s": 0.088, "As 4p": 0.24, "S 3p": 0.31}}, "structure": {"cell": {"a": 5.676}, "sites": [["Ni", "4a", 0.2553, 0.2553, 0.2553], ["As", "4a", 0.6311, 0.6311, 0.6311], ["S", "4a", 0.8649, 0.8649, 0.8649]], "relaxed_in": "r²SCAN", "starting_structure": "a measured one from the Crystallography Open Database"}, "ground_state": {"method": "r²SCAN", "program": "our DFT code", "energy_above_hull_meV_per_atom": 0, "magnetic_order": "ferromagnetic", "kind_of_order_is_decided_in_this_method": false}, "notes_on_the_results": {"notes": ["Within 1.5 eV of the Fermi level the density of states, per eV and atom and averaged over about 0.1 eV, is highest (0.80) at +1.15 eV. Unaveraged, it is under 0.002, as in a gap or a very light band, from about −1.23 to −0.93 eV.", "The remaining notes are on the crystal's structure and ground state.", "The magnetic order is undecided, since the lowest states are too close to rank with confidence. DFT often gives a metal weak moments that the real one lacks, so this one's may not be real."]}, "run_times": {"this_property": ["Our DFT code, r²SCAN single point with density of states, 2 runs (12 atoms, 12×12×12 k-mesh for the density of states, spin-polarised): 56 s (6×6×6 k-mesh) and 1.9 min (10×10×10 k-mesh) on 16 vCPUs (AMD EPYC)."]}}